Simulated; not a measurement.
{"formula": "NiFe5O8", "space_group": "R-3m", "property": "surface energy and work function", "of": {"face": "(1 0 -1 1)", "terminations": ["Fe, with Fe at 0.60 Å and 4 O at 1.23 Å beneath it as cut", "Fe, with 4 O at 0.64 Å beneath it as cut"]}, "method": {"name": "r²SCAN on a slab", "program": "dft", "known_error": "In our r²SCAN tests on four faces of Fe and Ni, work functions were 0.25 to 1.0 eV too low, and Fe's mean surface energy matched measurement; other magnets' are untested."}, "notes": ["The slab was started in the crystal's magnetic order, and no other was tried at the face.", "The surface stress is rough: in our test on one face of a metal, it went from 0.8 to 1.9 N/m with the mesh and the thickness.", "The moments are sizes, for each element's outermost atoms, however deep those lie. Each is within a sphere whose radius is about 0.4 of its atom's shortest bond, so a change in that bond at the face changes the value by that alone.", "The cut breaks 16.6 Fe–O (1.88 to 2.05 Å) bonds per nm², for the two new faces together.", "The slab's two sides differ, so its energy and stress are their means, and any pair of numbers is in the order of the terminations.", "In r²SCAN+U (U = 2.4 eV on Ni and 2.5 eV on Fe) the crystal has a gap of 0.44 eV. Here it's relaxed and cut without the U, which our slabs keep only for closed shells, or for magnets with a clear gap. The slab's d or f electrons may still have settled in other orbitals than the crystal's, which isn't checked directly.", "The slab's atoms weren't shaken in DFT, so any distortion that orders the orbitals at the face may have been missed. In our tests with a U on six faces whose ions have a choice of orbitals, shaking lowered two surface energies, by 12 and 23%.", "The slab is bare and stoichiometric. A learned potential (PET-OMat) chose its cut and starting positions, from which r²SCAN relaxed it, with its middle held. A reconstruction may have been missed, and no other thickness was tried.", "The remaining notes are on the crystal's structure and ground state.", "Without a U, r²SCAN can turn an insulating oxide or halide with moments into a metal.", "r²SCAN can give a metal moments that are too large, or that the real one lacks, and can choose the wrong order."], "caution": "Some of these results are doubtful; see the notes after them.", "values": {"mean_surface_energy_J_per_m2": 1.62, "work_function_eV": [3.71, 4.67], "mean_tensile_surface_stress_averaged_over_directions_N_per_m": -1.7, "outer_atoms_move_out_from_slab_middle_A": [{"Fe": -0.23}, {"Fe": -0.26}], "moment_within_spheres_of_topmost_atoms_μB": [{"Fe": 3.11, "Ni": 1.59}, {"Fe": 3.32, "Ni": 1.55}], "their_moment_within_spheres_in_the_crystal_μB": [{"Fe": 3.68, "Ni": 1.57}, {"Fe": 3.55, "Ni": 1.57}]}, "structure": {"cell": {"a": 5.878, "c": 14.498}, "sites": [["Ni", "3a", 0, 0, 0], ["Fe", "6c", 0, 0, 0.3756], ["Fe", "9d", 0.5, 0, 0.5], ["O", "6c", 0, 0, 0.2462], ["O", "18h", 0.1599, 0.8401, 0.0864]], "relaxed_in": "r²SCAN", "starting_structure": "a calculated one from the Materials Project", "slab": {"atoms": 42, "thickness_A": 14.4, "surface_cell": {"a": 5.91, "b": 5.91, "gamma": 120.3}}}, "ground_state": {"method": "r²SCAN", "program": "dft", "energy_above_hull_meV_per_atom": 0, "magnetic_order": "ferrimagnetic"}, "notes_on_the_results": {"notes": ["Those differ slightly, which adds to the error of any difference between the runs, and can by itself fail a check.", "Another cut of this face gives 1.64 J/m².", "The remaining notes are on the crystal's structure and ground state.", "The ground state's Fermi level lies about 0.3 eV above a gap of about 0.7 eV, with 1 electron between them for every 14 atoms."]}, "run_times": {"this_property": ["The learned potential PET-OMat, first guess at the structure, which DFT may not use (14 atoms): 10 s on 4 vCPUs (AMD EPYC).", "The learned potential PET-OMat, screening and relaxations of candidate slabs, 4 runs: from 2.0 min (at most 96 atoms, 1 face) to 4.5 min (at most 96 atoms, 12 faces) on 16 vCPUs, summing to 12 min.", "r²SCAN relaxation in a fixed cell, 5 runs (spin-polarised, cell with vacuum): from 2.5 min (42 atoms, 49 k-points, 6 steps) to 24 min (84 atoms, 25 k-points, 17 steps) on 16 vCPUs (AMD EPYC), summing to 40 min.", "r²SCAN single point, 11 runs (spin-polarised): from 81 s (14 atoms, 1,400 k-points) to 9.2 min (28 atoms, 784 k-points) on 16 vCPUs (AMD EPYC), summing to 57 min.", "r²SCAN relaxation in a fixed cell (42 atoms, 49 k-points, spin-polarised, cell with vacuum, 6 steps): 10 min on 16 vCPUs (AMD EPYC).", "r²SCAN single point (42 atoms, 100 k-points, spin-polarised, cell with vacuum): 3.8 min on 16 vCPUs (AMD EPYC).", "Together these used 33 vCPU-hours.", "These runs were for 6 cuts of its faces together."]}}